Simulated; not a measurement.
{"formula": "Nd2Te3", "space_group": "Pnma", "property": "relaxed structure and ground state", "method": {"name": "vdW-DF3-opt2", "program": "VASP 6.6.1", "in_general": "The crystal is relaxed with density functional theory in VASP, a plane-wave PAW code, using vdW-DF3-opt2, a nonlocal van der Waals functional, with spin. DFT starts from a learned potential's guess (PET-MAD or PET-OMat) where that lies near the starting structure, and from the starting structure too where the guess goes far. A few collinear magnetic orders are tried wherever a moment survives, and the relaxation keeps the starting symmetry unless such an order lowers it. All this is at 0 K, for perfectly ordered crystals, without zero-point energy, spin–orbit coupling or a Hubbard U. VASP gives the energies, forces and stresses, and our own optimiser moves the atoms and the cell, with the stress corrected for the finite cutoff.", "caveats": ["Holding 4f in the core can leave false steps in formation energy against La and Lu, which keep it in the valence. We haven't measured them in vdW-DF3-opt2. A frozen 4f shell overstates the lanthanides' contraction. In our r²SCAN tests against measured cells, insulators' volumes were typically 2% too large with Pr or Nd and 1 to 2% too small with Dy to Tm, against 0.5% too large with Y, La or Lu.", "Our PAW files hold the 4f electrons of Nd in the core, as those of a trivalent ion, so its 4f moments and levels are left out unless a method treats that shell by name."]}, "notes": ["Nd is calculated as trivalent, with its 4f electrons held in the core, so their moment and levels are left out.", "Holding 4f in the core can leave false steps in formation energy against La and Lu, which keep it in the valence. We haven't measured them in vdW-DF3-opt2. A frozen 4f shell overstates the lanthanides' contraction. In our r²SCAN tests against measured cells, insulators' volumes were typically 2% too large with Pr or Nd and 1 to 2% too small with Dy to Tm, against 0.5% too large with Y, La or Lu."], "values": {"volume_Å3_per_atom": 32.04, "density_g_per_cm3": 6.96, "formation_energy_eV_per_atom": -1.492, "band_gap_eV": 0.0, "magnetic_order_without_4f_moments": "none"}, "structure": {"cell": {"a": 12.285, "b": 4.395, "c": 11.869}, "sites": [["Nd", "4c", 0.0177, 0.25, 0.1873], ["Nd", "4c", 0.1971, 0.25, 0.4966], ["Te", "4c", 0.1199, 0.25, 0.9414], ["Te", "4c", 0.2746, 0.25, 0.1999], ["Te", "4c", 0.4581, 0.25, 0.8779]], "relaxed_in": "vdW-DF3-opt2", "starting_structure": "a measured one from the Crystallography Open Database", "before_relaxation": {"space_group": "Pnma", "cell": {"a": 12.186, "b": 4.387, "c": 11.869}, "sites": [["Nd", "4c", 0.0153, 0.25, 0.1876], ["Nd", "4c", 0.196, 0.25, 0.4993], ["Te", "4c", 0.1196, 0.25, 0.9431], ["Te", "4c", 0.274, 0.25, 0.2], ["Te", "4c", 0.4562, 0.25, 0.8764]]}}, "measured": ["Measured at 153 K: a = 12.186 Å, b = 4.387 Å and c = 11.869 Å (Ijjaali and Ibers, Acta Crystallographica C, 2002; COD 2012921). The relaxed volume is 1.0% larger. In the measured cell, the relaxed fractional coordinates put every atom within 0.04 Å of its measured place."], "notes_on_the_results": {"notes": ["Relaxed Nd₂Te₃: space group Pnma, 20 atoms in the primitive cell, 32.04 Å³ per atom, 6.96 g/cm³", "Neighbours: Nd1 has 7 Te at 3.16 to 3.27 Å. Nd2 has 8 Te at 3.21 to 3.65 Å. Te1 has 5 Nd (2 at 3.17, 1 at 3.18 and 2 at 3.21 Å). Te2 has 5 Nd at 3.16 to 3.65 Å. Te3 has 5 Nd (2 at 3.17, 2 at 3.23 and 1 at 3.29 Å).", "Formation energy: −1.492 eV per atom, from double hcp Nd (space group P6_3/mmc) and trigonal Te (space group P3_121).", "Magnetism: no moments survive from a start with parallel spins. Nd's 4f moment is left out, since its 4f electrons are held in the core.", "Band gap (vdW-DF3-opt2): none, as the valence and conduction bands overlap, by at least 0.05 eV. The density of states at the Fermi level, averaged over about 0.1 eV, is 0.04 per eV per atom."]}, "run_times": {"this_calculation": ["The learned potential PET-OMat, first guess at the structure, which DFT may not use (20 atoms): 19 s on 4 vCPUs (Intel Xeon).", "VASP, vdW-DF3-opt2 single point, 2 runs (20 atoms): 72 s (8 k-points, spin-polarised, light settings) and 1.8 min (32 k-points) on 32 vCPUs.", "The learned potential PET-OMat, finite-difference Hessian to precondition DFT's relaxation (20 atoms): 8 s on 4 vCPUs (Intel Xeon).", "VASP, vdW-DF3-opt2 relaxation (20 atoms, 32 k-points, 3 steps): 4.8 min on 32 vCPUs (AMD EPYC).", "VASP, vdW-DF3-opt2 single point with band energies (20 atoms, 32 k-points, bands at 287 k-points): 11 min on 32 vCPUs (AMD EPYC).", "Together these used 9.9 vCPU-hours."]}}